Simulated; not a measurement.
{"formula": "TlZrS2F", "space_group": "P2_1/m", "property": "refractive index and optical absorption", "method": {"name": "r²SCAN by independent particles, moved to HSE06's gap, without excitons, local fields, phonons or spin–orbit coupling", "program": "dft", "known_error": "In our tests on 54 crystals with direct gaps over 1.2 eV, it missed the refractive index measured below the gap by 3% on average, while Abbe numbers were about a quarter too high, and absorption near the edge was often only half the measured."}, "notes": ["If p, d or f levels of Tl form a band edge, spin–orbit coupling mixes them, which can brighten a weak or forbidden transition, though not one that parity forbids, and can shrink the spread between polarisations.", "The onsets share the error of HSE06's gap. In our tests on 150 semiconductors to which it gave 1 to 4 eV, HSE06 missed the measured gap by 0.3 eV on average, and was up to about 1 eV too narrow in ionic ones.", "In our tests on five halides of Tl or Pb, HSE06's gap with the coupling was 0.4 to 1.0 eV narrower than the measured one.", "Coordinates of k are in the reciprocal axes of the conventional cell.", "The remaining notes are on the crystal's structure and ground state.", "The gap in r²SCAN is typically 20 to 30% too narrow, by our tests."], "caution": "Some of these results are doubtful; see the notes after them.", "values": {"refractive_index_at_long_wavelengths": 2.47, "electronic_permittivity": 6.1, "refractive_index_at_589_nm": 2.73, "refractive_index_at_589_nm_by_polarisation": {"perpendicular to the bc plane": 2.3, "along c": 2.87, "along b": 2.98}, "birefringence_at_long_wavelengths": 0.452, "birefringence_at_589_nm": 0.679, "abbe_number": null, "onset_of_direct_absorption_at_1_per_μm_eV": 2.33, "onset_above_band_gap_eV": 0.43, "onset_of_direct_absorption_at_10_per_μm_eV": 2.81, "direct_absorption_at_589_nm_per_μm": 0.21, "efficiency_of_an_ideal_solar_cell_0.5_μm_thick_by_direct_absorption_percent": 13.8}, "structure": {"cell": {"a": 7.87, "b": 3.725, "c": 8.613, "beta": 108.28}, "sites": [["Tl", "2e", 0.2193, 0.25, 0.3027], ["Zr", "2e", 0.3287, 0.25, 0.82], ["S", "2e", 0.6471, 0.25, 0.3704], ["S", "2e", 0.6765, 0.25, 0.9672], ["F", "2e", 0.0637, 0.25, 0.7524]], "relaxed_in": "r²SCAN", "starting_structure": "a calculated one from the Alexandria database"}, "ground_state": {"method": "r²SCAN", "program": "dft", "energy_above_hull_meV_per_atom": 20, "magnetic_order": "none"}, "notes_on_the_results": {"notes": ["Every transition is moved up by 0.45 eV, which makes the least direct gap 1.90 eV, as in HSE06. That is also its band gap.", "The transition across r²SCAN's least direct gap, at the zone-boundary point k = (0.5, 0, −0.5), is forbidden or nearly so: its Kane energy 2|p|²/m is under 0.01 eV. The first transition at that point whose mean Kane energy is 1 eV or more lies 0.75 eV higher.", "Direct absorption that is under 1 per μm, but can still matter in a thick piece, begins at the least direct gap of 1.90 eV.", "Some polarisation reaches 1 per μm at 2.30 eV, and at 2.84 eV all of them do, a spread of 0.54 eV. The first polarisation lies at 3° from c and the last perpendicular to the bc plane, 89° apart.", "Up to 9 eV, the mean ε₂, smoothed by 0.1 eV, has peaks of 3.5 at 2.9 eV and 8.2 at 5.6 eV.", "Light of 589 nm lies above the direct gap, so the index there is the real part of a complex one, which we haven't tested and which can change fast with the wavelength. The mean index rises by 0.3408 from 656 to 486 nm, for an Abbe number of 5.1, which doesn't count, since the crystal absorbs at or near those wavelengths.", "Sunlight (AM1.5G) offers 17.0 mA/cm² above the band gap of 1.90 eV, of which a film 500 nm thick on a mirror, with no reflection at its front, absorbs 9.5. With only the radiative loss of a perfect absorber with that gap, a film's efficiency would be 13.8%."]}, "run_times": {"this_property": ["HSE06 single point with band energies (10 atoms, 72 k-points, bands at 5 k-points): 17 s on 16 vCPUs (Intel Xeon).", "r²SCAN single point with independent-particle optics (10 atoms, 72 k-points, 36-point k-mesh for the optics, 99 bands, k·p interpolation between the k-points): 76 s on 4 vCPUs (Intel Xeon).", "r²SCAN single point with independent-particle optics (10 atoms, 72 k-points, 1 k-point for the optics, 26 empty bands): 24 s on 4 vCPUs (Intel Xeon).", "Together these used 11 vCPU-minutes."]}}